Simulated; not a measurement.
{"formula": "C16H20N2O8", "space_group": "P-1", "property": "band gap", "method": {"name": "HSE06, without phonons or spin–orbit coupling, but for the values that name the coupling", "program": "dft", "known_error": ""}, "notes": ["HSE06's band edges were sought on its k-mesh, at points where the ground state's bands lie at or near their edges, and where its own levels pointed to a narrower gap. So a place that symmetry doesn't fix is usually taken from those bands, and is only rough.", "Coordinates of k are in the reciprocal axes of the conventional cell."], "values": {"band_gap_eV": 2.66, "gap_type": "indirect", "valence_top_at": "zone-boundary point k = (0.5, 0, 0)", "conduction_bottom_at": "zone-boundary point k = (0, 0, 0.5)", "least_direct_gap_eV": 2.84, "least_direct_gap_at": "near k = (0.07, −0.21, 0.18)", "band_gap_with_spin_orbit_eV": 2.66}, "structure": {"cell": {"a": 4.736, "b": 8.569, "c": 10.348, "alpha": 103.1, "beta": 101, "gamma": 102.34}, "sites": [["C", "2i", 0.0036, 0.1938, 0.3453], ["C", "2i", 0.0474, 0.9765, 0.6662], ["C", "2i", 0.206, 0.7486, 0.7331], ["C", "2i", 0.2801, 0.3021, 0.436], ["C", "2i", 0.3056, 0.0888, 0.7541], ["C", "2i", 0.3778, 0.353, 0.1015], ["C", "2i", 0.4633, 0.861, 0.8207], ["C", "2i", 0.4829, 0.9686, 0.1695], ["H", "2i", 0.1157, 0.9776, 0.3922], ["H", "2i", 0.1031, 0.9081, 0.0397], ["H", "2i", 0.1736, 0.5916, 0.3735], ["H", "2i", 0.1644, 0.6177, 0.7258], ["H", "2i", 0.1877, 0.287, 0.7311], ["H", "2i", 0.1881, 0.3642, 0.0301], ["H", "2i", 0.2643, 0.6855, 0.2694], ["H", "2i", 0.3966, 0.4274, 0.2048], ["H", "2i", 0.4305, 0.2426, 0.4882], ["H", "2i", 0.418, 0.608, 0.9306], ["O", "2i", 0.1098, 0.664, 0.3181], ["O", "2i", 0.2341, 0.8548, 0.087], ["O", "2i", 0.3207, 0.1802, 0.0969], ["O", "2i", 0.3696, 0.2552, 0.7715], ["N", "2i", 0.3597, 0.4618, 0.4562]], "relaxed_in": "r²SCAN+rVV10", "starting_structure": "a measured one from the Crystallography Open Database"}, "ground_state": {"method": "r²SCAN+rVV10", "program": "dft", "energy_above_hull_meV_per_atom": 235, "band_gap_eV": 2.01, "magnetic_order": "none"}, "notes_on_the_results": {"notes": ["Spin–orbit coupling doesn't change the gap in r²SCAN on this structure, and so is taken not to change HSE06's.", "The remaining notes are on the crystal's structure and ground state.", "Its volume ends 6% smaller than in the measured structure from which it began. The calculation leaves out thermal and zero-point expansion."]}, "run_times": {"this_property": ["HSE06 single point with band energies (46 atoms, 30 k-points, bands at 9 k-points): 42 s on 16 vCPUs (AMD EPYC).", "r²SCAN single point, 2 runs (46 atoms): 5 s (30 k-points) and 19 s (120 k-points) on 16 vCPUs (AMD EPYC).", "r²SCAN single point with band energies, 2 runs (46 atoms, 30 k-points): 14 s (bands at 109 k-points) and 14 s (bands at 59 k-points) on 16 vCPUs (AMD EPYC).", "r²SCAN+SOC single point with band energies (46 atoms, 30 k-points, with a search for the band edges over many further k-points): 20 s on 16 vCPUs (AMD EPYC).", "Together these used 30 vCPU-minutes.", "Of these, the runs added for a study of the band edges with spin–orbit coupling (methods run: r²SCAN, r²SCAN+SOC) used 19 vCPU-minutes.", "A calculation may also rest on runs that weren't added for it."]}}